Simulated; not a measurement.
{"formula": "Y12Cu6In", "space_group": "Im-3", "property": "plasma frequency and Fermi velocity", "method": {"name": "r²SCAN", "program": "The DFT code and BoltzTraP2 26.3.1", "known_error": "In our tests on 28 metals, its plasma frequencies missed the measured ones by 13% in the median and were mostly too high, most of all in the magnets Fe and FeSn, at 1.7 and 2.6 times the measured."}, "notes": ["BoltzTraP2 interpolated the bands from 176 irreducible k-points. The sums over the Fermi surface are at 300 K, without spin–orbit coupling. The plasma frequency is Drude's, unscreened. All electrons are taken to have one mean free path λ, which isn't calculated. Correlations that make electrons heavier are left out."], "structure": {"cell": {"a": 9.885}, "sites": [["Y", "24g", 0, 0.188, 0.2993], ["Cu", "12e", 0.1225, 0, 0.5], ["In", "2a", 0, 0, 0]], "relaxed_in": "r²SCAN", "starting_structure": "a calculated one from the Alexandria database"}, "values": {"plasma_frequency_eV": 1.58, "rms_fermi_velocity_1e5_m_per_s": 2.43, "resistivity_times_mean_free_path_1e-16_ohm_m2": 50.3}, "ground_state": {"method": "r²SCAN", "program": "dft", "energy_above_hull_meV_per_atom": 0, "magnetic_order": "none"}, "notes_on_the_results": {"notes": ["On their own k-mesh, these sums have 0.41 states per eV and atom at the Fermi level."]}, "run_times": {"this_property": ["r²SCAN single point with band energies, 7 runs (19 atoms, 5×5×5 k-mesh): from 10 s (bands at 35 k-points) to 52 s (bands at 320 k-points) on 16 vCPUs, summing to 3.5 min.", "BoltzTraP2, band interpolation and Boltzmann transport, 4 runs (19 atoms): from 3 s (11 bands, 18 irreducible k-points) to 3 s (12 bands, 176 irreducible k-points) on 4 vCPUs (AMD EPYC), summing to 12 s.", "Together these used 57 vCPU-minutes."]}}